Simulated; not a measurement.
{"material": "P6₃/mmc MnAs(10-11) on Cmcm Zr₃AlN(001)", "family": "joints between two conductors", "design": {"substrate": "Zr3AlN", "film": "MnAs", "fit": 1}, "method": "One abrupt interface between two stoichiometric slabs in vacuum, at 0 K, with the film strained to the substrate. Indices are on the axes of each space group's standard setting. Each crystal was relaxed beforehand in r²SCAN+rVV10 in VASP. The learned potential PET-MAD ranked its faces and endings, and with D3 chose the arrangement, and but for magnetic metals and some other magnets set the film's thinning and inner displacements and each slab's far face, which DFT holds as they are. r²SCAN+rVV10 in our DFT code (PAW, 480 eV, dipole correction) relaxed up to 6 Å on each side of the interface, and the same atoms of each slab alone, for up to three pairs of endings. The values are those of the pair with the highest work of separation less the cost of its two cuts, which is the potential's less what the bare slabs gain in DFT.", "check_against_measurements": {"summary": "The works were compared with published values for 30 pairs. The 6 pairs of solid elements, whose values rest on estimated surface energies, were 0.27 J/m² off (root mean square), but the 24 of a metal on a carbide, nitride or boride, mostly measured as liquid drops and then raised by 28% (the median by which the solid metals' calculated surface energies exceed their liquids' measured surface tensions), were 1.3 J/m² too high on average, and their differences hardly beat predicting none (1.15 against 1.26 J/m²). The work functions of 41 faces, nearly all of elements, were 0.31 eV off, and 0.11 eV too low on average. Works between other compounds, and the distance, are unchecked. About a fifth of the library was added after this comparison: most of its magnets, ordered alloys and semimetals, every crystal of over 24 atoms, and those with Pr, Nd or a noble gas.", "properties": {"work of separation": {"bar": "missed, with an error in a change of 1.18 J/m², against a bar of 0.45 and 1.44 for predicting no change", "least_change_taken_as_resolved": "1.45 J/m²"}, "contact potential": {"bar": "missed, with an error in a change of 0.41 eV, against a bar of 0.30 and 0.82 for predicting no change", "least_change_taken_as_resolved": "0.45 eV"}}}, "warnings": ["r²SCAN often makes a magnetic metal's moments too large, as it may MnAs's.", "Nothing tests how far the two crystals would react in time, or whether this interface could be grown. Other faces, endings or oxygen contents can give very different values."], "substrate": {"formula": "Zr3AlN", "space_group": "Cmcm", "lattice_lengths_A": [3.361, 11.527, 8.983], "face": "(001)", "cells_in_the_ending": 1, "outer_planes_before_relaxing": "Zr, N at 0.4 Å, Zr at 0.8 Å, ZrAl at 2.6 Å", "on_the_relaxed_bare_face": "each element's outermost atom lies at a depth of 0.0 Å for Zr, 0.2 Å for N and 2.5 Å for Al", "bare_work_function_eV": 3.55}, "film": {"formula": "MnAs", "space_group": "P6_3/mmc", "lattice_lengths_A": [3.736, 3.736, 5.686], "face": "(10-11)", "cells_in_the_ending": 1, "outer_planes_before_relaxing": "MnAs, As at 0.5 Å, Mn at 1.6 Å, MnAs at 2.9 Å", "on_the_relaxed_bare_face": "each element's outermost atom lies at a depth of 0.0 Å for As and 0.3 Å for Mn", "note": "The lattice lengths are the unstrained crystal's, and the bare levels the strained film's.", "bare_work_function_eV": 4.9}, "fit": "4 cells of MnAs(10-11) on 5 of Zr₃AlN(001), with [1-210] along [310], in 96.9 Å² and 155 atoms; the film is strained by +2.9% and −3.7% in the plane and +0.4% along its normal", "values": {"work_of_separation_J_per_m2": 2.72, "shortest_distance_across_A": 2.5, "contact_potential_eV": 1.35}, "standard_errors": {}, "definitions": {"work_of_separation_J_per_m2": "The energy to part the interface into two relaxed slabs, with the film still strained.", "shortest_distance_across_A": "The shortest distance between an atom of the substrate and one of the film.", "contact_potential_eV": "The film's work function less the substrate's, on the bare faces that join."}, "search": ["the learned potential PET-MAD, with D3's dispersion, relaxed 64 placings of 4 pairs of endings, and has a work of separation of 3.10 J/m² for this one", "Zr₃AlN ends, before relaxing and in one cell of its face, in Zr, N at 0.4 Å, Zr at 0.8 Å, ZrAl at 2.6 Å", "MnAs ends, before relaxing and in one cell of its face, in MnAs, As at 0.5 Å, Mn at 1.6 Å, MnAs at 2.9 Å", "the potential has no spin, and was given V in place of Mn", "in the search, magnetic MnAs kept its bulk's structure throughout"], "other_endings": ["in the same DFT with MnAs ending in Mn, MnAs at 1.3 Å, As at 1.6 Å, Mn at 2.8 Å, which ranks 0.09 J/m² behind: contact potential −0.03 eV and work of separation 2.55 J/m², with a bare work function of 3.52 eV for MnAs and Mn–N nearest across (its joined cell's furthest atom, of As, moved 1.37 Å; less sure, for a rearranged joined cell)", "in the same DFT with Zr₃AlN ending in ZrAl, Zr at 1.9 Å, N at 2.2 Å, Zr at 2.6 Å and MnAs ending in Mn, MnAs at 1.3 Å, As at 1.6 Å, Mn at 2.8 Å, which ranks 0.12 J/m² behind: contact potential −0.42 eV and work of separation 2.52 J/m², with a bare work function of 3.94 eV for Zr₃AlN, a bare work function of 3.52 eV for MnAs and Mn–Al nearest across (its joined cell's furthest atom, of As, moved 1.48 Å; less sure, for a rearranged joined cell and an unsettled relaxation)"], "bonding": "shortest distance across 2.50 Å (Mn–N, the film's atom first); contacts within 1.17 times their covalent radii and 0.7 Å of both atoms' shortest: As–Zr 20.6 per nm² at 2.61–3.36 Å, Mn–Zr 7.2 per nm² at 2.87–3.23 Å", "magnetism": ["bulk MnAs is ferromagnetic, with 3.8 µB on Mn and 3.6 µB for each formula unit, which came lowest from 6 collinear starts in VASP's r²SCAN before it was relaxed, by 61 meV for each magnetic atom; longer and non-collinear orders weren't tried, and the real crystal's may differ", "in our DFT code's spheres, which differ from VASP's, its magnetic atoms nearest the interface have 3.4 to 3.7 µB on Mn, against 3.7 µB on Mn at the bare face; inside the slab they have 3.6 µB on Mn", "with spins started as in the bulk, the joined cell has 150.4 µB, and its parts 146.9"], "moments_of_the_structures_atoms_bohr_magnetons": [0.1, 0.01, 0.01, -0.0, 0.01, 0.01, 0.0, 0.0, 0.0, -0.01, 0.01, -0.0, -0.04, 0.02, -0.03, 0.1, 0.01, 0.01, -0.0, 0.0, 0.0, 0.0, 0.01, -0.0, -0.0, -0.0, 0.0, 0.01, -0.01, -0.02, 0.1, 0.01, 0.01, -0.0, 0.01, 0.01, 0.0, 0.01, -0.0, -0.0, 0.02, -0.01, -0.01, -0.01, -0.02, 0.1, 0.01, 0.01, -0.0, 0.01, 0.01, 0.0, 0.01, 0.0, 0.0, -0.0, 0.0, 0.02, -0.0, 0.0, 0.1, 0.01, 0.01, -0.0, 0.0, 0.01, 0.0, 0.01, 0.0, -0.01, -0.0, -0.0, -0.03, 0.02, -0.01, 4.19, -0.16, 3.76, -0.13, 3.59, -0.17, 3.63, -0.17, 3.61, -0.16, 3.65, -0.17, 3.6, -0.16, 3.65, -0.16, 3.69, -0.12, 3.51, -0.06, 4.19, -0.17, 3.76, -0.13, 3.59, -0.17, 3.63, -0.17, 3.61, -0.16, 3.65, -0.17, 3.55, -0.17, 3.72, -0.15, 3.78, -0.09, 3.71, -0.11, 4.19, -0.17, 3.76, -0.13, 3.58, -0.17, 3.64, -0.16, 3.62, -0.16, 3.61, -0.17, 3.57, -0.18, 3.71, -0.17, 3.4, -0.07, 3.53, -0.12, 4.19, -0.16, 3.77, -0.13, 3.59, -0.17, 3.63, -0.17, 3.62, -0.16, 3.62, -0.16, 3.57, -0.15, 3.58, -0.15, 3.47, -0.15, 3.36, -0.08], "structure": {"cell_A": [[5.042, 5.763, 0.0], [-11.764, 5.763, 0.0], [0.0, 0.0, 40.32]], "symbols": "Zr Al Zr N Zr Zr Al Zr N Zr Zr Al Zr N Zr Zr Al Zr N Zr Zr Al Zr N Zr Zr Al Zr N Zr Zr Al Zr N Zr Zr Al Zr N Zr Zr Al Zr N Zr Zr Al Zr N Zr Zr Al Zr N Zr Zr Al Zr N Zr Zr Al Zr N Zr Zr Al Zr N Zr Zr Al Zr N Zr Mn As Mn As Mn As Mn As Mn As Mn As Mn As Mn As Mn As Mn As Mn As Mn As Mn As Mn As Mn As Mn As Mn As Mn As Mn As Mn As Mn As Mn As Mn As Mn As Mn As Mn As Mn As Mn As Mn As Mn As Mn As Mn As Mn As Mn As Mn As Mn As Mn As Mn As Mn As Mn As", "substrate_atoms": 75, "positions_from_the_learned_potential_A": [[-6.73, 11.03, 7.14], [-5.04, 8.63, 6.93], [-6.72, 7.24, 8.87], [-8.41, 5.75, 9.27], [-5.04, 10.05, 9.63], [-5.04, 6.29, 11.48], [-6.72, 8.61, 11.5], [-5.04, 10.06, 13.34], [-8.4, 5.76, 13.72], [-6.72, 7.24, 14.13], [-6.7, 11.01, 15.98], [-4.94, 8.57, 16.0], [-6.6, 7.25, 18.19], [-8.2, 5.74, 18.41], [-4.8, 10.02, 18.37], [-8.41, 5.26, 7.14], [-1.68, 8.63, 6.93], [-3.36, 7.24, 8.87], [-5.04, 5.75, 9.27], [-6.72, 4.29, 9.63], [-1.68, 6.29, 11.48], [-3.36, 8.61, 11.5], [-6.72, 4.3, 13.34], [-5.04, 5.76, 13.72], [-3.37, 7.2, 14.06], [-8.34, 5.45, 16.03], [-1.88, 8.68, 16.12], [-3.35, 7.19, 18.36], [-4.99, 5.72, 18.04], [-6.51, 4.28, 18.79], [-5.05, 5.26, 7.14], [-3.36, 2.86, 6.93], [-0.0, 7.24, 8.87], [-1.68, 5.75, 9.27], [-3.36, 4.29, 9.63], [1.68, 6.29, 11.48], [-5.04, 2.85, 11.5], [-3.36, 4.3, 13.34], [-1.68, 5.76, 13.72], [-0.03, 7.24, 14.16], [-5.07, 5.21, 15.93], [-3.36, 2.84, 15.99], [-0.04, 7.22, 17.88], [-1.68, 5.77, 17.85], [-3.38, 4.26, 18.52], [1.68, 5.26, 7.14], [-8.4, 8.63, 6.93], [-10.09, 7.24, 8.87], [-6.73, 11.51, 9.27], [3.36, 4.29, 9.63], [-8.4, 6.29, 11.48], [1.68, 2.85, 11.5], [3.36, 4.3, 13.34], [0.0, 0.0, 13.72], [-10.07, 7.23, 14.09], [1.66, 5.25, 15.94], [-8.45, 8.59, 16.17], [-10.02, 7.22, 18.42], [4.93, 5.78, 18.04], [3.31, 4.47, 18.68], [-1.68, 5.26, 7.14], [-0.0, 2.86, 6.93], [-1.68, 1.48, 8.87], [1.68, 5.75, 9.27], [-0.0, 4.29, 9.63], [-0.0, 0.53, 11.48], [-1.68, 2.85, 11.5], [-0.0, 4.3, 13.34], [1.68, 5.76, 13.72], [-1.66, 1.46, 14.13], [-1.7, 5.17, 15.86], [0.1, 2.79, 16.09], [-1.75, 1.5, 18.05], [1.56, 5.74, 18.15], [-0.19, 4.3, 18.57], [-5.2, 3.21, 33.39], [-0.94, 1.85, 32.22], [1.59, 7.34, 31.98], [-3.44, 4.18, 31.75], [3.34, 5.7, 30.57], [1.71, 7.23, 29.39], [-3.32, 4.07, 29.16], [-5.83, 3.8, 28.92], [-1.57, 2.44, 27.75], [-3.2, 3.96, 26.57], [-5.71, 3.69, 26.33], [2.7, 6.3, 26.1], [-3.97, 2.06, 24.92], [-5.59, 3.58, 23.74], [2.82, 6.19, 23.51], [-2.21, 3.03, 23.27], [-3.84, 4.55, 22.1], [2.94, 6.07, 20.92], [-2.09, 2.92, 20.68], [-4.6, 2.65, 20.45], [-2.67, 6.09, 33.39], [1.58, 4.73, 32.22], [-0.93, 4.45, 31.98], [-0.92, 7.06, 31.75], [0.82, 2.82, 30.57], [-0.81, 4.34, 29.39], [-0.8, 6.95, 29.16], [-3.31, 6.68, 28.92], [0.95, 5.32, 27.75], [-0.68, 6.84, 26.57], [-3.19, 6.57, 26.33], [0.18, 3.42, 26.1], [-1.44, 4.94, 24.92], [-3.07, 6.46, 23.74], [0.3, 3.3, 23.51], [0.31, 5.91, 23.27], [-1.31, 7.44, 22.1], [0.42, 3.19, 20.92], [0.43, 5.8, 20.68], [-2.08, 5.53, 20.45], [-11.08, 6.09, 33.39], [-6.82, 4.73, 32.22], [-4.29, 10.22, 31.98], [-9.32, 7.06, 31.75], [-2.54, 8.59, 30.57], [-4.17, 10.11, 29.39], [-9.2, 6.95, 29.16], [0.05, 0.92, 28.92], [-7.46, 5.32, 27.75], [-9.08, 6.84, 26.57], [0.17, 0.81, 26.33], [-3.18, 9.18, 26.1], [-9.85, 4.94, 24.92], [0.29, 0.69, 23.74], [-3.06, 9.07, 23.51], [-8.09, 5.91, 23.27], [-9.72, 7.44, 22.1], [-2.94, 8.96, 20.92], [-7.97, 5.8, 20.68], [-10.48, 5.53, 20.45], [-8.56, 8.97, 33.39], [-4.3, 7.61, 32.22], [-6.81, 7.34, 31.98], [-6.8, 9.95, 31.75], [-5.07, 5.7, 30.57], [-6.69, 7.23, 29.39], [-6.68, 9.83, 29.16], [2.57, 3.8, 28.92], [-4.94, 8.2, 27.75], [-6.56, 9.72, 26.57], [2.69, 3.69, 26.33], [-5.7, 6.3, 26.1], [-7.33, 7.82, 24.92], [2.81, 3.58, 23.74], [-5.58, 6.19, 23.51], [-5.57, 8.8, 23.27], [-7.2, 10.32, 22.1], [-5.46, 6.07, 20.92], [-5.45, 8.68, 20.68], [-7.96, 8.41, 20.45]], "relaxed_positions_A": [[-6.73, 11.03, 7.14], [-5.04, 8.63, 6.93], [-6.72, 7.24, 8.87], [-8.41, 5.75, 9.27], [-5.04, 10.05, 9.63], [-5.04, 6.29, 11.48], [-6.72, 8.61, 11.5], [-5.04, 10.06, 13.34], [-8.4, 5.76, 13.72], [-6.72, 7.22, 14.15], [-6.73, 11.0, 16.0], [-4.99, 8.61, 16.05], [-6.65, 7.18, 18.2], [-8.33, 5.7, 18.27], [-4.99, 10.07, 18.52], [-8.41, 5.26, 7.14], [-1.68, 8.63, 6.93], [-3.36, 7.24, 8.87], [-5.04, 5.75, 9.27], [-6.72, 4.29, 9.63], [-1.68, 6.29, 11.48], [-3.36, 8.61, 11.5], [-6.72, 4.3, 13.34], [-5.04, 5.76, 13.72], [-3.36, 7.22, 14.11], [-8.38, 5.34, 16.03], [-1.76, 8.69, 16.04], [-3.33, 7.23, 18.16], [-4.95, 5.73, 18.06], [-6.56, 4.27, 18.7], [-5.05, 5.26, 7.14], [-3.36, 2.86, 6.93], [-0.0, 7.24, 8.87], [-1.68, 5.75, 9.27], [-3.36, 4.29, 9.63], [1.68, 6.29, 11.48], [-5.04, 2.85, 11.5], [-3.36, 4.3, 13.34], [-1.68, 5.76, 13.72], [-0.0, 7.23, 14.15], [-5.05, 5.24, 15.95], [-3.33, 2.89, 16.0], [-0.0, 7.2, 17.8], [-1.69, 5.82, 17.91], [-3.35, 4.31, 18.54], [1.68, 5.26, 7.14], [-8.4, 8.63, 6.93], [-10.09, 7.24, 8.87], [-6.73, 11.51, 9.27], [3.36, 4.29, 9.63], [-8.4, 6.29, 11.48], [1.68, 2.85, 11.5], [3.36, 4.3, 13.34], [0.0, 0.0, 13.72], [-10.08, 7.21, 14.13], [1.68, 5.19, 15.93], [-8.43, 8.58, 16.16], [-10.1, 7.17, 18.37], [4.94, 5.72, 18.08], [3.23, 4.4, 18.73], [-1.68, 5.26, 7.14], [-0.0, 2.86, 6.93], [-1.68, 1.48, 8.87], [1.68, 5.75, 9.27], [-0.0, 4.29, 9.63], [-0.0, 0.53, 11.48], [-1.68, 2.85, 11.5], [0.0, 4.3, 13.34], [1.68, 5.76, 13.72], [-1.67, 1.45, 14.13], [-1.69, 5.21, 15.88], [0.03, 2.81, 16.09], [-1.72, 1.45, 18.08], [1.62, 5.74, 18.03], [-0.17, 4.33, 18.55], [-5.34, 3.13, 33.37], [-1.08, 1.77, 32.19], [1.45, 7.26, 31.95], [-3.58, 4.1, 31.72], [3.2, 5.63, 30.54], [1.57, 7.15, 29.37], [-3.46, 3.99, 29.13], [-5.97, 3.72, 28.89], [-1.71, 2.36, 27.72], [-3.34, 3.88, 26.54], [-5.85, 3.61, 26.31], [2.56, 6.22, 26.07], [-4.1, 2.01, 24.92], [-5.74, 3.54, 23.69], [2.69, 6.16, 23.47], [-2.34, 3.0, 23.32], [-4.0, 4.43, 22.0], [3.01, 6.16, 20.87], [-1.94, 2.88, 20.83], [-4.61, 2.57, 20.23], [-2.81, 6.01, 33.37], [1.44, 4.65, 32.19], [-1.07, 4.38, 31.95], [-1.06, 6.99, 31.72], [0.68, 2.74, 30.54], [-0.95, 4.26, 29.37], [-0.94, 6.87, 29.13], [-3.45, 6.6, 28.89], [0.81, 5.24, 27.72], [-0.82, 6.76, 26.54], [-3.33, 6.49, 26.31], [0.04, 3.34, 26.07], [-1.6, 4.87, 24.93], [-3.2, 6.39, 23.68], [0.18, 3.28, 23.46], [0.15, 5.9, 23.37], [-1.44, 7.49, 22.01], [0.59, 3.0, 20.66], [0.53, 5.79, 20.91], [-2.02, 5.39, 20.64], [-11.22, 6.01, 33.37], [-6.96, 4.65, 32.19], [-4.43, 10.14, 31.95], [-9.46, 6.99, 31.72], [-2.68, 8.51, 30.54], [-4.31, 10.03, 29.37], [-9.34, 6.87, 29.13], [-0.09, 0.84, 28.89], [-7.6, 5.24, 27.72], [-9.22, 6.76, 26.54], [0.03, 0.73, 26.31], [-3.32, 9.1, 26.07], [-9.99, 4.86, 24.93], [0.17, 0.67, 23.77], [-3.23, 8.98, 23.45], [-8.22, 5.8, 23.33], [-9.77, 7.38, 22.2], [-3.14, 8.84, 20.55], [-8.14, 5.67, 20.76], [-10.61, 5.49, 20.82], [-8.7, 8.89, 33.37], [-4.44, 7.53, 32.19], [-6.95, 7.26, 31.95], [-6.94, 9.87, 31.72], [-5.21, 5.63, 30.54], [-6.83, 7.15, 29.37], [-6.82, 9.76, 29.13], [2.43, 3.72, 28.89], [-5.08, 8.12, 27.72], [-6.7, 9.64, 26.54], [2.55, 3.61, 26.31], [-5.84, 6.22, 26.07], [-7.49, 7.73, 24.92], [2.68, 3.55, 23.75], [-5.73, 6.14, 23.46], [-5.76, 8.73, 23.36], [-7.38, 10.24, 22.12], [-5.67, 6.0, 20.92], [-5.57, 8.48, 20.88], [-8.02, 8.22, 20.47]], "largest_force_eV_per_A": 0.058}, "run_times": ["structure search with the learned potential PET-MAD and D3 (155 atoms): 306 s on 16 vCPUs (AMD EPYC).", "r²SCAN+rVV10 relaxation of a slab in our DFT code, 12 runs (75 to 155 atoms): 171 to 4,203 s each on 16 vCPUs (AMD EPYC, Intel Xeon).", "r²SCAN+rVV10 single point of a slab in our DFT code, 3 runs (155 atoms): 614 to 863 s each on 60 vCPUs (AMD EPYC, Intel Xeon).", "r²SCAN+rVV10 single point of a slab in our DFT code, 4 runs (75 to 80 atoms): 115 to 368 s each on 16 vCPUs (Intel Xeon)."]}